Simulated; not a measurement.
{"formula": "ZrMo2", "space_group": "Fd-3m", "property": "relaxed structure and ground state", "method": {"name": "LDA", "program": "dft", "in_general": "The crystal is relaxed with density functional theory in a plane-wave PAW code, using LDA, the local density approximation, with spin. DFT starts from a learned potential's guess (PET-MAD or PET-OMat) where that lies near the starting structure, and from the starting structure too where the guess goes far. A few collinear magnetic orders are tried wherever a moment survives, and the relaxation keeps the starting symmetry unless such an order lowers it. All this is at 0 K, for perfectly ordered crystals, without zero-point energy, spin–orbit coupling, a Hubbard U or long-range dispersion forces.", "caveats": ["Its PAW files were made for PBE, and in tests two programs' LDA formation energies typically differed by 0.01 eV per atom, and by 0.02 in oxides."]}, "values": {"volume_Å3_per_atom": 17.47, "density_g_per_cm3": 8.97, "formation_energy_eV_per_atom": -0.124, "band_gap_eV": 0.0, "magnetic_order": "none"}, "structure": {"origin_choice": 2, "cell": {"a": 7.484}, "sites": [["Zr", "8a", 0.125, 0.125, 0.125], ["Mo", "16d", 0.5, 0.5, 0.5]], "relaxed_in": "LDA", "starting_structure": "a measured one from the Crystallography Open Database", "before_relaxation": {"space_group": "Fd-3m", "origin_choice": 2, "cell": {"a": 7.587}, "sites": [["Zr", "8a", 0.125, 0.125, 0.125], ["Mo", "16d", 0.5, 0.5, 0.5]]}}, "measured": ["Measured at an unlisted temperature: a = 7.587 Å (Rapp, Journal of the Less-Common Metals 21, 27, 1970; COD 1522745). The relaxed volume is 4.0% smaller."], "notes_on_the_results": {"notes": ["Relaxed ZrMo₂: space group Fd-3m, 6 atoms in the primitive cell, 17.47 Å³ per atom, 8.97 g/cm³", "Neighbours: Zr has 12 Mo at 3.10 Å and 4 Zr at 3.24 Å. Mo has 6 Mo at 2.65 Å and 6 Zr at 3.10 Å [icosahedron].", "Formation energy: −0.124 eV per atom, from ω-Zr (space group P6/mmm; LDA puts this form 15 meV per atom lower than hcp Zr) and bcc Mo (space group Im-3m).", "Magnetism: no moments. No lower state came from starting with parallel spins.", "Band gap (LDA): none, so it is a metal. The density of states at the Fermi level, averaged over about 0.1 eV, is 0.53 per eV per atom."]}, "run_times": {"this_calculation": ["LDA single point, 5 runs (6 atoms): from 1 s (7×7×7 k-mesh, light settings) to 4 s (7×7×7 k-mesh, spin-polarised, light settings) on 4 vCPUs, summing to 11 s.", "LDA relaxation (6 atoms, 7×7×7 k-mesh, 4 steps): 6 s on 4 vCPUs (AMD EPYC).", "LDA single point with band energies (6 atoms, 432 k-points, bands at 83 k-points): 5 s on 4 vCPUs (Intel Xeon).", "Together these used 88 vCPU-seconds."]}}